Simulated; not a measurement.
{"formula": "Ca2SiO4", "space_group": "I4/mmm", "property": "point defect", "of": {"defect": "As on Si's site"}, "method": {"name": "HSE06 supercell at one k-point, with the atoms held where r²SCAN left them after a search in PBEsol, and corrected for its size", "program": "VASP 6.6.1, with our DFT code for the band gap and the permittivities, and pydefect 0.10.1 for the correction"}, "notes": ["Charges from +1 to −1 were calculated, in a supercell of 63 atoms whose images lie 9.5 Å apart. There, at one mean-value k-point, away from Γ, VASP relaxed eleven defect structures with PBEsol, and then, with r²SCAN, the best at each charge that the defect held. A relaxation stops, often at its first step in the second functional, once it is predicted to gain under 4 meV more in the first or 8 meV in the second, and that gain is counted. One that runs out of steps may have up to 50 meV left. The size correction (after Kumagai and Oba) uses a static permittivity of 11.7 to 16.3 by axis.", "Only the nearest neighbours are listed, so longer bonds may be left out.", "The remaining notes are on the crystal's structure and ground state.", "The gap in r²SCAN is typically 20 to 30% too narrow, by our tests."], "caution": "Some of these results are doubtful; see the notes after them.", "structure": {"cell": {"a": 3.567, "c": 11.637}, "sites": [["Ca", "4e", 0, 0, 0.3538], ["Si", "2a", 0, 0, 0], ["O", "4c", 0, 0.5, 0], ["O", "4e", 0, 0, 0.1553]], "relaxed_in": "r²SCAN", "starting_structure": "a calculated one from the Materials Project"}, "values": {"host_band_gap_eV": 6.13, "stable_charges": [1, -1], "transition_levels": [{"charges": "+1/-1", "above_valence_band_eV": 4.08, "below_conduction_band_eV": 2.05}]}, "ground_state": {"method": "r²SCAN", "program": "our DFT code", "energy_above_hull_meV_per_atom": 153, "magnetic_order": "none"}, "notes_on_the_results": {"notes": ["VASP then ran HSE06 on three of the defect's structures and on the perfect cell, with the atoms held. Those are the states that were stable in r²SCAN or might become so, and the hybrid hasn't tested any other charge. The valence-band top is the perfect cell's highest level, moved by r²SCAN's step from its k-point to the true top, and the gap of 6.1 eV is HSE06's by our DFT code.", "As the Fermi level rises through the gap, the defect's charge goes from +1 to −1. (+1/−1) lies 4.08 eV above the valence-band top and 2.05 eV below the conduction-band bottom. It takes more than one electron at once (negative U), and there the charge 0 lies 0.27 eV higher.", "Counting from the valence-band top, the study from r²SCAN's energies, in the same gap, has (+1/−1) at 4.06 eV.", "At a charge of +1, it has 6 O at 1.81 Å, where Si had 6 O at 1.79 Å. At a charge of −1, it has 6 O at 1.95 to 2.09 Å, where Si had 6 O at 1.79 Å.", "HSE06 often makes so wide a gap too narrow, by a few tenths of an eV or, in the widest, by over 2 eV, so levels may lie further from one edge or both than is given, and one just inside the true gap may be missed.", "The remaining notes are on the crystal's structure and ground state.", "The crystal lies 153 meV per atom above another structure of this formula, a measured one (COD 9014595) in space group Pnma."], "on_the_method": {"known_error": "Twenty donors' levels were 0.13 eV from measured ones on average, but the eight deeper than 0.1 eV were 0.3 off and the worst 1.2."}}, "run_times": {"this_property": ["Our DFT code, r²SCAN single point (7 atoms, 147 k-points): 5 s on 4 vCPUs (AMD EPYC).", "Our DFT code, HSE06 single point with band energies (7 atoms, 64 k-points, bands at 2 k-points): 86 s on 16 vCPUs (AMD EPYC).", "Our DFT code, r²SCAN single point with band energies (7 atoms, 243 k-points, bands at 4 k-points): 5 s on 4 vCPUs (AMD EPYC).", "Our DFT code, r²SCAN DFPT Γ-point phonons, permittivity and Born charges with their ground state (7 atoms, 147 k-points, further k-points of its own for the field's response): 17 s on 4 vCPUs (AMD EPYC).", "pydefect, finite-size charge corrections, 12 runs: 2 to 3 s each on 4 vCPUs, summing to 29 s.", "Its runs, timed or not, include those on the perfect crystal, and the semilocal search for the defect's structures."]}}